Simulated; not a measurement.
{"formula": "PtIrTe4", "space_group": "P2/m", "property": "one free layer's structure and bands, and the energy to peel it off the crystal", "method": {"name": "r²SCAN+rVV10", "program": "dft", "known_error": "In our tests its exfoliation energies lay within the wide scatter of measurements for three crystals and 35% under the one measurement for a fourth, and of gapless layers only graphene has been compared, whose work function it put 0.3 eV too low."}, "notes": ["Energies are for each Å² that the layer has in the crystal.", "The layer's values leave out spin–orbit coupling.", "The shortest contact between the crystal's layers is Te–Te.", "The layer was relaxed with about 14 Å of vacuum between its images, keeping its symmetry, and wasn't tested for distortions or unstable vibrations. Its cell is converged to about 0.3% by its stress, with any steps made between relaxations in fixed cells.", "The space group and the ground state are the bulk crystal's, as are the sizes of the errors in the later notes, though their warnings about the method hold for the layer too."], "structure": {"free_layer": {"layer_group_in_its_standard_setting": "p2/m11", "cell": {"a": 3.873, "b": 6.692, "gamma": 90.0}, "columns": ["element", "x", "y", "height_Å"], "atoms": [["Pt", 0.0, 0.0, 0.0], ["Ir", 0.5, 0.5, 0.0], ["Te", 0.0, 0.3377, -1.465], ["Te", 0.5, 0.8302, -1.454], ["Te", 0.5, 0.1698, 1.454], ["Te", 0.0, 0.6623, 1.465]], "relaxed_in": "r²SCAN+rVV10"}, "bulk_crystal": {"cell": {"a": 5.324, "b": 4.006, "c": 6.937, "beta": 90.46}, "sites": [["Pt", "1a", 0, 0, 0], ["Ir", "1f", 0, 0.5, 0.5], ["Te", "2m", 0.2538, 0, 0.3414], ["Te", "2n", 0.251, 0.5, 0.8304]], "relaxed_in": "r²SCAN+rVV10", "starting_structure": "a calculated one from the Alexandria database"}}, "values": {"exfoliation_energy_meV_per_Å2": 43.4, "exfoliation_energy_meV_per_atom": 201, "layer_band_gap_eV": 0.0, "layer_states_at_fermi_level_per_eV_per_atom": 0.59, "layer_work_function_eV": 5.11, "layer_magnetic_order": "none", "layer_thickness_between_outermost_nuclei_Å": 2.93, "layer_strain_when_freed_percent": {"least": -3.5, "greatest": -3.3}, "layer_spacing_in_the_crystal_Å": 5.32, "shortest_contact_between_layers_Å": 3.41}, "ground_state": {"method": "r²SCAN+rVV10", "program": "dft", "energy_above_hull_meV_per_atom": 0, "magnetic_order": "none"}, "run_times": {"this_property": ["r²SCAN+rVV10 single point, 13 runs (6 atoms): from 13 s (112 k-points, spin-polarised, cell with vacuum) to 47 s (1,456 k-points) on 16 vCPUs (AMD EPYC), summing to 5.0 min.", "r²SCAN+rVV10 single point, 2 runs (6 atoms, cell with vacuum): 21 s (126 k-points) and 24 s (112 k-points) on 4 vCPUs (AMD EPYC).", "r²SCAN+rVV10 relaxation in a fixed cell, 10 runs (6 atoms, 112 k-points, cell with vacuum): from 12 s (6 steps) to 31 s (spin-polarised, 5 steps) on 16 vCPUs, summing to 3.8 min.", "r²SCAN+rVV10 single point with band energies (6 atoms, 126 k-points, bands at 169 k-points, cell with vacuum): 15 s on 16 vCPUs (AMD EPYC).", "Together these used 2.5 vCPU-hours."]}}